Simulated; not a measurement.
{"formula": "ScHf3", "space_group": "Imm2", "property": "electric field gradients and quadrupole couplings", "method": {"name": "r²SCAN", "program": "dft", "known_error": "In our tests on 74 crystals, 83 quadrupole couplings of various elements lay typically 10% from the measured ones, and within 25% four times in five, though small ones can be far off."}, "notes": ["The gradients are for atoms at rest. Vzz is the tensor's principal value of largest size. A coupling is the size of eQVzz/h, for the isotope's tabulated quadrupole moment Q (Stone, IAEA, INDC(NDS)-0833, 2021). A site's number counts its element's sites in the structure's order.", "Spin–orbit coupling is left out, which can move the gradients at and beside Hf. In our tests it moved some heavy elements' by next to nothing, and Bi's in Bi₂Se₃ by over half."], "caution": "Some of these results are doubtful; see the notes after them.", "values": {"sites": {"Sc": {"Vzz_1e21_V_per_m2": 1.65, "asymmetry": 0.98, "isotope": "45Sc", "quadrupole_coupling_size_MHz": 8.8, "highest_NQR_line_MHz": 1.69}, "Hf1": {"Vzz_1e21_V_per_m2": -8.74, "asymmetry": 0.48, "isotope": "177Hf", "quadrupole_coupling_size_MHz": 712, "highest_NQR_line_MHz": 149}, "Hf2": {"Vzz_1e21_V_per_m2": 16.7, "asymmetry": 0.02, "isotope": "177Hf", "quadrupole_coupling_size_MHz": 1365, "highest_NQR_line_MHz": 292}}}, "structure": {"cell": {"a": 3.217, "b": 10.079, "c": 5.591}, "sites": [["Sc", "2a", 0, 0, 0], ["Hf", "2b", 0, 0.5, 0.0031], ["Hf", "4d", 0, 0.2497, 0.6694]], "relaxed_in": "r²SCAN", "starting_structure": "a calculated one from the Alexandria database"}, "ground_state": {"method": "r²SCAN", "program": "dft", "energy_above_hull_meV_per_atom": 10, "magnetic_order": "none"}, "notes_on_the_results": {"notes": ["At Hf1 and Hf2, a coarser mesh of k-points may change the gradient by up to a quarter, or by 0.04 × 10²¹ V/m² where it is small.", "Where the asymmetry is near 1, Vzz's sign and axis say little."]}, "run_times": {"this_property": ["r²SCAN single point with electric field gradients, 2 runs (4 atoms): 36 s (4,320 k-points) and 65 s (12,288 k-points) on 16 vCPUs."]}}